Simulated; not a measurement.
{"formula": "SrEu2I6", "space_group": "P-31m", "property": "band gap", "method": {"name": "HSE06, without phonons or spin–orbit coupling, but for the values that name the coupling", "program": "our DFT code", "known_error": "In our tests on three rock-salt chalcogenides of divalent europium, HSE06's gap was 1 to 1.5 eV narrower than the measured one, and we have no test on its other compounds."}, "notes": ["The least direct gap is taken within one spin.", "With divalent europium this gap depends on the code: VASP's is usually about 0.3 eV narrower than our DFT code's.", "That is with the moments along c, and is only an estimate, since a magnet's band edges may be other states in the two methods.", "The remaining notes are on the crystal's structure and ground state.", "r²SCAN can make the volume of a compound of divalent Eu 5% too small.", "r²SCAN puts europium's filled 4f states too high, so the real gap may be much wider than r²SCAN's.", "r²SCAN+rVV10 can choose the wrong magnetic order, or give one to a crystal that really has none."], "caution": "The crystal's structure or ground state is in some doubt; see the notes after the results.", "values": {"band_gap_eV": 3.35, "gap_type": "indirect", "valence_top_at": "Γ", "conduction_bottom_at": "M", "least_direct_gap_eV": 3.43, "least_direct_gap_at": "M", "band_gap_with_spin_orbit_eV": 3.08}, "structure": {"cell": {"a": 8.061, "c": 7.19}, "sites": [["Sr", "1a", 0, 0, 0], ["Eu", "2d", "1/3", "2/3", 0.5], ["I", "6k", 0.3431, 0, 0.2443]], "relaxed_in": "r²SCAN+rVV10", "starting_structure": "a calculated one from the Alexandria database"}, "ground_state": {"method": "r²SCAN+rVV10", "program": "our DFT code", "energy_above_hull_meV_per_atom": 37, "band_gap_eV": 1.32, "band_gap_with_spin_orbit_eV": 1.05, "magnetic_order": "ferromagnetic", "kind_of_order_is_decided_in_this_method": false}, "notes_on_the_results": {"notes": ["Both edges belong to the majority spin.", "The gap with spin–orbit coupling is HSE06's, less the 0.27 eV that the coupling takes from the gap in r²SCAN+rVV10 on this structure.", "The remaining notes are on the crystal's structure and ground state.", "The magnetic order is undecided, since the lowest states are too close to rank with confidence.", "The gap depends on the order: in r²SCAN+rVV10 and on the same k-points, another state, with opposed spins and no net moment, has a gap that is 0.11 eV wider."]}, "run_times": {"this_property": ["Our DFT code, HSE06 single point with band energies (9 atoms, 3×3×3 k-mesh, bands at 3 k-points, spin-polarised): 76 s on 16 vCPUs (Intel Xeon)."]}}